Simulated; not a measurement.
{"formula": "Cs5AmO6", "space_group": "C2/m", "property": "orbital make-up of the electronic states", "method": {"name": "r²SCAN, with Löwdin's projections of the states", "program": "our DFT code", "known_error": "In our tests on 61 crystals, our DFT code and VASP agreed within 0.05 eV on a centre and 1 point on a share nine times in ten, but another choice of orbitals often changes a share by 10 to 60% of itself, and typically moves a centre by 0.1 eV, or by 0.3 for an early metal's d and 0.7 for a metal's p."}, "notes": ["Our DFT code projects the states on free atoms' orbitals, made orthogonal by Löwdin's method, and our own script averages over energy, so counts and shares are approximate.", "A shell's centre is the mean energy of the middle 80% of its filled states, over all its element's atoms, and its marks are the means around their 10% and 90% points. Its count includes its share of the bonds, so a formally empty shell has one too.", "What a shell has below the lowest energy that is counted, as in the 2s bands of N, O and F, is left out, so its count can be short.", "Energies are from the valence-band top, and states are counted down to −12 eV, or −17 for Cs 5p. A shell may have gaps between its marks, so its centre is a mean and needn't be a level. Weight in a distant band can pull a mark far out, and the centre too.", "In reality the 5f states of Am are much changed by spin–orbit coupling and by correlation, which are left out, so their figures are only a rough guide.", "The shares of the highest filled and the lowest empty state are means over any states that are degenerate with them. Those within 0.3 eV can differ, since a flatter band nearby can outweigh that state.", "The rest of the states lies in shells that aren't named, such as most elements' outer s, or in no orbital, as between the atoms. Most metals' empty p shells aren't projected on, so their neighbours' counts and shares take in part of that weight.", "The empty d shell of Cs isn't projected on, so the other atoms' shares take in part of that weight.", "The d shell of Am is wide enough to take in part of the neighbours' states, so its weight in the filled states can be too high.", "These states are calculated without spin–orbit coupling, which would split Cs 5p.", "The remaining notes are on the crystal's structure and ground state.", "Nearly all the compounds of Am from which the hull is built are copies of like elements' compounds, so a missing competing phase is likelier than usual.", "A partly filled 5f shell has several states in r²SCAN, and a calculation can end in one that is up to 0.1 eV per atom above the lowest, with another gap and another ranking of the magnetic orders. In our tests against measurement, r²SCAN bound trivalent americium too weakly, by about 0.8 eV for each Am atom, and tetravalent by 0.4. So it can make americium divalent where it really isn't.", "r²SCAN puts the filled 5f levels of americium too high and the empty ones too low, so the real gap may be much wider than r²SCAN's, as it was by 1.5 to 2 eV in our tests of three dioxides.", "r²SCAN can choose the wrong magnetic order, or give one to a crystal that really has none."], "caution": "The crystal's structure or ground state is in some doubt; see the notes after the results.", "structure": {"cell": {"a": 7.108, "b": 12.308, "c": 6.861, "beta": 109.79}, "sites": [["Cs", "2a", 0, 0, 0], ["Cs", "4g", 0, 0.335, 0], ["Cs", "4h", 0, 0.1664, 0.5], ["Am", "2d", 0, 0.5, 0.5], ["O", "4i", 0.3304, 0, 0.6898], ["O", "8j", 0.1769, 0.3849, 0.682]], "relaxed_in": "r²SCAN", "starting_structure": "a guess, made by putting other elements into another crystal's structure, with its cell estimated from like compounds, by learned potentials and a fit to DFT's volumes"}, "values": {"filled_shells": {"Cs 5p": {"electrons_per_atom": 5.9, "centre_eV": -8.55, "lower_mark_eV": -9.4, "upper_mark_eV": -7.7}, "Am 6d": {"electrons_per_atom": 1.7, "centre_eV": -3.28, "lower_mark_eV": -6.7, "upper_mark_eV": -2.8}, "Am 5f": {"electrons_per_atom": 5.7, "centre_eV": -2.27, "lower_mark_eV": -3.1, "upper_mark_eV": -0.8}, "O 2p": {"electrons_per_atom": 4.8, "centre_eV": -2.22, "lower_mark_eV": -3.4, "upper_mark_eV": -1.1}}, "shares_within_0.3_eV_of_the_valence_band_top_percent": {"O 2p": 48, "Am 5f": 48, "the rest": 4}, "shares_within_0.3_eV_of_the_conduction_band_bottom_percent": {"Am 5f": 63, "O 2p": 33, "the rest": 4}, "shares_of_the_highest_filled_state_percent": {"O 2p": 50, "Am 5f": 46, "the rest": 4}, "shares_of_the_lowest_empty_state_percent": {"Am 5f": 65, "O 2p": 30, "the rest": 4}, "other_spins_edge_below_the_valence_band_top_eV": 0.93, "other_spins_edge_above_the_conduction_band_bottom_eV": 0.97, "top_and_bottom_have_opposite_spins": false}, "ground_state": {"method": "r²SCAN", "program": "our DFT code", "energy_above_hull_meV_per_atom": 0, "magnetic_order": "ferromagnetic", "kind_of_order_is_decided_in_this_method": false}, "notes_on_the_results": {"notes": ["The highest energy at which Cs 5p holds most of the states is −7.77 eV, and the next band begins 3.95 eV above that.", "The remaining notes are on the crystal's structure and ground state.", "The ground state's moments on americium are the spins alone, without the orbital moments that spin–orbit coupling brings. The real moments on americium, and their order, may be quite different, or they may vanish.", "The magnetic order is undecided, since the lowest states are too close to rank with confidence.", "The gap depends on the order: in r²SCAN and on the same k-points, another state, with opposed spins and no net moment, has a gap that is 0.08 eV wider.", "Spin–orbit coupling takes the ground state's largest spin moment from 2.48 to 0.23 μB."]}, "run_times": {"this_property": ["Our DFT code, r²SCAN single point with density of states (12 atoms, 5×5×5 k-mesh, 900-point k-mesh for the density of states, spin-polarised): 82 s on 16 vCPUs (AMD EPYC)."]}}